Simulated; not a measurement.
{"formula": "Y3GaO6", "space_group": "Cmc2_1", "property": "core-level binding energy in X-ray photoemission", "of": {"line": "O 1s"}, "method": {"name": "HSE06 without the valence electrons' spin–orbit coupling, with a core electron taken out of one atom in a supercell of 40 atoms, and the valence electrons relaxed (ΔSCF)", "program": "dft", "known_error": "In our tests without moments, this calculation in HSE06 missed 25 measured lines of B to Ti by 0.45 eV on average, mostly on the low side."}, "notes": ["The hole leaves the supercell charged. The DFT code adds 0.67 eV for its periodic images, with the electrons' permittivity of 3.8 to 3.9 that it gives in r²SCAN.", "Counted from the valence band's top, an energy tells as much of that top as of the atom's charge, and a spectrum that is counted from the Fermi level would lie higher.", "The sites of O are numbered as the structure lists them, and a value without a site is the mean over its atoms.", "The energies are the calculation's own, with no measured line to set their scale. In the supercell, the DFT code's search for a lower state of the electrons was off. Satellites, vibrations and surfaces are left out.", "The remaining notes are on the crystal's structure and ground state.", "The gap in r²SCAN is typically 20 to 30% too narrow, by our tests."], "values": {"binding_energy_from_the_valence_band_top_eV": 526.43, "binding_energy_from_the_valence_band_top_by_site_eV": {"O1": 526.88, "O2": 526.62, "O3": 526.54, "O4": 526.01}, "counted_from": "the valence band's top"}, "structure": {"cell": {"a": 8.845, "b": 11.095, "c": 5.403}, "sites": [["Y", "4a", 0, 0.1023, 0], ["Y", "8b", 0.1933, 0.3946, 0.0467], ["Ga", "4a", 0, 0.3068, 0.5786], ["O", "4a", 0, 0.2849, 0.2421], ["O", "4a", 0, 0.4601, 0.7219], ["O", "8b", 0.1575, 0.2361, 0.7565], ["O", "8b", 0.1604, 0.0167, 0.2742]], "relaxed_in": "r²SCAN", "starting_structure": "a calculated one from the Materials Project"}, "ground_state": {"method": "r²SCAN", "program": "dft", "energy_above_hull_meV_per_atom": 1, "magnetic_order": "none"}, "notes_on_the_results": {"notes": ["The same calculation in plain r²SCAN gives a mean of 527.87 eV. Part of that difference is the core's own, and alike in all of the element's crystals."]}, "run_times": {"this_property": ["HSE06 single point (20 atoms, 16 k-points): 55 s on 16 vCPUs (Intel Xeon).", "r²SCAN DFPT permittivity and Born charges with their ground state (20 atoms, 48 k-points, 96-point k-mesh for the field's response in a reduced basis): 68 s on 16 vCPUs (AMD EPYC).", "pydefect, image-charge correction: 2 s on 4 vCPUs (AMD EPYC).", "HSE06 ΔSCF core-level binding energy from a ground state and a spin-polarised core-hole run, 4 runs (40 atoms, 2×2×2 k-mesh): 4.5 to 12 min each on 16 vCPUs, summing to 30 min.", "r²SCAN single point (20 atoms, 16 k-points): 10 s on 4 vCPUs (Intel Xeon).", "r²SCAN ΔSCF core-level binding energy from a ground state and a spin-polarised core-hole run, 4 runs (40 atoms, 2×2×2 k-mesh): 15 to 19 s each on 16 vCPUs (AMD EPYC), summing to 67 s.", "Together these used 8.9 vCPU-hours."]}}